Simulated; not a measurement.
{"formula": "LiGaSi2O6", "space_group": "C2/c", "property": "point defect", "of": {"defect": "Ga on Li's site"}, "method": {"name": "r²SCAN supercell at one k-point, searched from several starting structures in PBEsol, relaxed in VASP, given its energies by single points in our DFT code, corrected for its size, and set against HSE06's band edges", "program": "VASP 6.6.1 for the supercells' structures, with our DFT code for their energies, our DFT code for the band edges and the permittivity, and pydefect 0.10.1 for the correction", "known_error": "This sort of defect wasn't checked systematically, but donors' levels deeper than 0.1 eV were 0.4 eV from measured ones on average, and anion vacancies' 0.6 eV; formation energies were 0.5 eV off for Schottky and Frenkel pairs, nearly all in halides, and a like calculation of neutral oxygen vacancies was 0.8 eV off. All those tests but the oxygen vacancies' had VASP's energies for the supercells, and not our DFT code's. The cells weren't relaxed again in our DFT code, which would usually change the energies only slightly. A capture's relaxation and emission peak are more sensitive to that."}, "notes": ["Charges from +2 to 0 were calculated, in a supercell of 80 atoms whose images lie 9.6 Å apart. There, at one mean-value k-point, away from Γ, VASP relaxed eleven defect structures with PBEsol, and then, with r²SCAN, the best at each charge that the defect held. A relaxation stops, often at its first step in the second functional, once it is predicted to gain under 4 meV more in the first or 8 meV in the second, and that gain is counted. One that runs out of steps may have up to 50 meV left. The size correction (after Kumagai and Oba) uses a static permittivity of 7.3 to 9.6 by axis.", "The remaining notes are on the crystal's structure and ground state.", "The gap in r²SCAN is typically 20 to 30% too narrow, by our tests."], "caution": "Some of these results are doubtful; see the notes after them.", "values": {"host_band_gap_eV": 6.51, "stable_charges": [2, 1, 0], "further_charges_may_be_stable": true, "transition_levels": [{"charges": "+2/+1", "above_valence_band_eV": 3.75, "below_conduction_band_eV": 2.77}, {"charges": "+1/0", "above_valence_band_eV": 4.25, "below_conduction_band_eV": 2.26}], "formation_energy_with_fermi_level_at_valence_band_top_eV": {"+2": -5.57, "+1": -1.82, "0": 2.43}, "formation_energy_with_fermi_level_in_mid_gap_eV": 0.95, "growth_for_these_energies": {"favours_the_defect": "most", "chemical_potentials_from_elements_at_0_K_eV": {"Ga": 0.0, "Li": -2.04}, "in_equilibrium_with": ["the phases into which the crystal would decompose, in its place", "solid SiO₂ from the Materials Project", "solid LiGaSiO₄ from the Materials Project", "solid GaO from our own calculations"]}, "opposite_growth": {"chemical_potentials_from_elements_at_0_K_eV": {"Ga": -3.78, "Li": -3.14}, "in_equilibrium_with": ["the phases into which the crystal would decompose, in its place", "O₂ gas at 1000 K and 1 bar", "solid SiO₂ from the Materials Project", "solid LiGaSiO₄ from the Materials Project", "solid Li₂Si₂O₅ from the Materials Project"], "adds_to_formation_energy_eV": 2.68}, "unpaired_electrons": {"+2": 0, "+1": 1, "0": 0}, "capture_of_a_carrier": {"charge_before": 1, "captures": "hole", "zero_phonon_line_eV": 3.74, "relaxation_energy_eV": 1.52, "mean_phonon_energy_meV": 64, "huang_rhys_factor": 23.8, "classical_barrier_to_nonradiative_capture_eV": 0.81, "emission_peak_if_radiative_eV": 2.22, "emission_width_at_300_K_eV": 0.8}}, "structure": {"cell": {"a": 9.563, "b": 8.594, "c": 5.274, "beta": 110.34}, "sites": [["Li", "4e", 0, 0.243, 0.25], ["Ga", "4e", 0, 0.5987, 0.25], ["Si", "8f", 0.2026, 0.0912, 0.7383], ["O", "8f", 0.114, 0.4159, 0.1444], ["O", "8f", 0.133, 0.2616, 0.6707], ["O", "8f", 0.1432, -0.0034, 0.4537]], "relaxed_in": "r²SCAN", "starting_structure": "a measured one from the Crystallography Open Database"}, "ground_state": {"method": "r²SCAN", "program": "our DFT code", "energy_above_hull_meV_per_atom": 13, "magnetic_order": "none"}, "notes_on_the_results": {"notes": ["The perfect crystal gains by a distortion that a defect or a carrier set off in another calculation, so it is probably unstable at 0 K, and these numbers are for the undistorted form.", "Aligned by the mean electrostatic potential, HSE06's valence-band top lies 0.85 eV below r²SCAN's, and its conduction-band bottom 0.29 eV above r²SCAN's, whose gap is 5.38 eV with the supercell's settings. Unless it is said below, a deep level stays put while those edges move, so its depth changes by that edge's shift.", "The formation energies and levels are from single points in our DFT code with r²SCAN, at the same k-point, on the structures that VASP relaxed: the perfect cell's and the defect's at charges of +2, +1 and 0. The elements' energies are our DFT code's too, as the chemical potentials are. The structures, the spins, the orbitals that decide which states count and the relaxation that follows a capture are VASP's. So are r²SCAN's own gap and band edges above, and the energy by which the perfect crystal traps a carrier, which therefore compares only roughly with the energies here.", "At a charge of +2, it has 6 O at 1.97 to 2.28 Å, where Li had 4 O at 2.03 to 2.15 Å. At a charge of +1, with one unpaired electron and 60% of the atoms' spin on one Ga, it has 4 O at 2.03 to 2.11 Å, where Li had 4 O at 2.03 to 2.15 Å. At a charge of 0, it has 6 O at 2.27 to 2.60 Å, where Li had 6 O at 2.03 to 2.55 Å.", "These energies put the crystal 13 meV per atom above its competing phases of other formulas, which is within the functional's error, so it is taken as level with them, which narrows the chemical potentials' range or fixes them.", "At a charge of +1 the defect can capture a hole from the valence-band top, which frees 3.74 eV. The atoms then move, by 3.2 amu^½ Å in mass-weighted distance, and give 1.52 eV to phonons, so the emission peaks at 2.22 eV. Of that relaxation, 0.47 eV is the correction for the cell's size, mostly for the ions' polarisation beyond it. The motion and its forces are only those within the cell. By the forces that set off that motion, the phonons' mean energy is 64 meV, and so the Huang–Rhys factor is 24. That makes the band 0.74 eV wide at half its height in the cold, and 0.80 eV at 300 K. The two states' parabolas cross 0.81 eV up, which is the classical barrier to capture without light. Any error in HSE06's gap passes into these energies. Stiff modes rule the phonons' mean energy, so the Huang–Rhys factor is a lower bound. The hole is taken from its band's edge, though by this method it first traps itself in this crystal, by 1.00 eV, which would lower the zero-phonon line by as much. In our tests in GaN, this method's emission peaks were 0.15 to 0.9 eV too low.", "No run was made at a negative charge, since the search stops where PBEsol shows no level of the defect's own for more electrons, so such a state isn't ruled out.", "O₂ is taken as no richer than at 1000 K and 1 bar, and all else is at 0 K. With the Fermi level less than 2.78 eV above the valence-band top its energy is below zero, so it would form until it had pushed the Fermi level back.", "Only the nearest neighbours are listed, so longer bonds may be left out. HSE06 often makes so wide a gap too narrow, by a few tenths of an eV or, in the widest, by over 2 eV, so levels may lie further from one edge or both than is given, and one just inside the true gap may be missed. The edges' error also passes into the formation energies of charged states, and of those with a shallow or localised carrier.", "Another form of this crystal is 1 meV per atom lower, so this one may be unstable to a distortion that this supercell can't hold."]}, "run_times": {"this_property": ["Our DFT code, r²SCAN single point (20 atoms, 48 k-points): 9 s on 4 vCPUs (AMD EPYC).", "Our DFT code, HSE06 single point with band energies (20 atoms, 30 k-points, bands at 1 k-point): 46 s on 16 vCPUs (AMD EPYC).", "Our DFT code, r²SCAN single point with band energies (20 atoms, 96 k-points, bands at 4 k-points): 13 s on 4 vCPUs (AMD EPYC).", "Our DFT code, r²SCAN DFPT Γ-point phonons, permittivity and Born charges with their ground state (20 atoms, 48 k-points, further k-points of its own for the field's response): 27 s on 16 vCPUs (AMD EPYC).", "pydefect, finite-size charge corrections, 10 runs: 2 s each on 4 vCPUs (AMD EPYC), summing to 20 s.", "Our DFT code, r²SCAN single point, 4 runs (80 atoms, 1 k-point): from 19 s (charged cell) to 40 s (spin-polarised, charged cell) on 4 vCPUs (Intel Xeon), summing to 1.7 min.", "Its runs, timed or not, include those on the perfect crystal, and any on an element, but not those behind its hull of competing phases."]}}